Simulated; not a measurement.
{"formula": "Y4GaSbS9", "space_group": "Aea2", "property": "band gap under pressure", "method": {"name": "r²SCAN, from cells of slightly less and more volume with the shape and atoms relaxed, at 0 K", "program": "dft", "known_error": "In our tests of r²SCAN on nine mostly stiff crystals without moments, the gap's dE/d ln V was on average 1.0 eV from the measured one and its dE/dP 7 meV per GPa, though a soft crystal's error per GPa can be many times that."}, "notes": ["The slopes leave out spin–orbit coupling, which can change them.", "The remaining notes are on the crystal's structure and ground state.", "The gap in r²SCAN is typically 20 to 30% too narrow, by our tests."], "caution": "Some of these results are doubtful; see the notes after them.", "structure": {"cell": {"a": 13.515, "b": 13.885, "c": 14.133}, "sites": [["Y", "8b", 0.0992, 0.1713, 0], ["Y", "8b", 0.104, 0.1096, 0.453], ["Y", "8b", 0.1868, 0.1658, 0.7187], ["Y", "8b", 0.1891, 0.3902, 0.4917], ["Ga", "8b", 0.0901, 0.3946, 0.227], ["Sb", "8b", 0.1143, 0.4209, 0.7633], ["S", "4a", 0, 0, 0.0079], ["S", "4a", 0, 0, 0.6344], ["S", "8b", 0.0141, 0.1926, 0.8192], ["S", "8b", 0.0699, 0.2543, 0.5744], ["S", "8b", 0.0817, 0.0943, 0.2567], ["S", "8b", 0.0994, 0.4099, 0.936], ["S", "8b", 0.1881, 0.3005, 0.1321], ["S", "8b", 0.1969, 0.4862, 0.3154], ["S", "8b", 0.2446, 0.232, 0.3872], ["S", "8b", 0.2464, 0.0579, 0.0709]], "relaxed_in": "r²SCAN", "starting_structure": "a measured one from the Crystallography Open Database"}, "values": {"gap_slope_with_pressure_meV_per_GPa": null, "gap_slope_with_log_volume_eV": null, "least_direct_gap_slope_with_log_volume_eV": null, "hydrostatic_bulk_modulus_GPa": 60.9}, "ground_state": {"method": "r²SCAN", "program": "dft", "energy_above_hull_meV_per_atom": 0, "band_gap_eV": 2.61, "band_gap_with_spin_orbit_eV": 2.57, "magnetic_order": "none"}, "notes_on_the_results": {"notes": ["With 2% less and more volume (steps of 0.02 in ln V), and the shape and atoms relaxed, the pressure changes by +1.28 and −1.15 GPa, which is a bulk modulus of 60.9 GPa. Each 1% of volume changes a by 0.24%, b by 0.34% and c by 0.43%.", "The r²SCAN gap changes by −20 meV when squeezed and by +5 meV when stretched. Those make no single slope. The squeezed side alone gives a dE/d ln V of 0.98 eV and the stretched side 0.27, and neither counts as a result.", "The least direct gap changes by −12 meV when squeezed and by −11 meV when stretched. Those make no single slope. The squeezed side alone gives a dE/d ln V of 0.62 eV and the stretched side −0.53, and neither counts as a result.", "Its elastic constants didn't settle whether the structure is mechanically stable, and these results are for it with its symmetry kept."]}, "run_times": {"this_property": ["r²SCAN relaxation in a fixed cell, 8 runs (60 atoms, 32 k-points): from 52 s (3 steps) to 3.6 min (4 steps) on 16 vCPUs, summing to 17 min.", "r²SCAN single point with band energies, 3 runs (60 atoms, 8 k-points, bands at 16 k-points): 28 to 60 s each on 16 vCPUs, summing to 1.9 min.", "Together these used 5.0 vCPU-hours."]}}